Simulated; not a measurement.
{"material": "amorphous Si₄₈N₄₀C₁₂ at 2.466 g/cm³", "family": "covalent amorphous films", "design": {"base": "Si", "second": "N", "second_percent": 40, "third": "C", "third_percent": 12, "fourth": null, "fourth_percent": 0, "packing": 86}, "nominal_atomic_percent": {"C": 12.0, "N": 40.0, "Si": 48.0}, "method": "One cell of this glass, which learned potentials quenched from the melt and DFT then relaxed. One cell's values scatter about the glass's. Springs hindered gas molecules from forming while it was hot, and where there is Si they also hinder any O from bonding to C or H. The density is an input. So fast a quench leaves far more dangling bonds than a real film has, and the composition may really crystallise or unmix. VASP then calculated the cells in r²SCAN+rVV10 at one k-point, without spin. A cell counts as relaxed if no force is over 0.15 eV/Å. A learned potential proposes how the ions follow a strain or a field, and directions in which it slides are pinned. That can leave one cell's modulus a fifth too high. The moduli are Voigt's averages, an upper bound. Neighbours are counted within 0.4 Å of the sum of their covalent radii but not across four-membered rings, and their means are over the atoms other than hydrogen. The mean bond length averages each kind of bond's median, and leaves out bonds to hydrogen. The formation energy is from the elements' crystals and molecules, whose runs had their own cutoff and k-meshes, with no correction. The electrons' responses are plain r²SCAN's. The spectrum is of independent electrons on a finer mesh, with the empty bands raised by HSE06's shift. The index is at 633 nm, from ε∞ in a finite field, with that spectrum's dispersion. A defect's absorption can pull a cell's index below √ε∞.", "check_against_measurements": {"summary": "Against measurements on deposited films, at their measured densities, this method's mean error, and its root-mean-square error in a change, were: Young's modulus 15% high and 31% (9 cases, and 4 with no value); index 31% high and 76% (10 cases, and 7 with no value); dielectric constant κ 4% low and 23% (13 cases, and 1 with no value). Over amorphous materials of all sorts, they were 1% high and 2% for 50 bond lengths, and 1% high and 13% for 53 coordination numbers. The index did no better than predicting no change. No formation energy or thermal conductivity was compared.", "properties": {"Young's modulus": {"bar": "missed, with an error in a change of 31%, against a bar of 22% and 143% for predicting no change", "least_change_taken_as_resolved": "37%"}, "dielectric constant κ": {"bar": "missed, with an error in a change of 23%, against a bar of 15% and 40% for predicting no change", "least_change_taken_as_resolved": "27%"}, "mean bond length": {"bar": "missed, with an error in a change of 2.7% among films, against a bar of 2% and 22% for predicting no change", "least_change_taken_as_resolved": "4%"}, "mean coordination number": {"bar": "missed, with an error in a change of 13% (15% among films), against a bar of 10% and 69% for predicting no change", "least_change_taken_as_resolved": "17%"}}, "failed": {"refractive index": "an error in a change of 76%, against a bar of 3.5% and 18% for predicting no change"}}, "atoms_in_the_cell": {"C": 12, "N": 40, "Si": 48}, "density_g_per_cm3": 2.466, "youngs_modulus_gpa": 176.023, "mean_coordination": 3.5, "mean_bond_length_angstrom": 1.838, "formation_energy_ev_per_atom": -0.575, "pressure_gpa": -5.272, "bulk_modulus_gpa": 95.756, "shear_modulus_gpa": 73.734, "hse06_gap_between_levels_at_gamma_ev": 0.565, "failures": ["It gave no response to a field. Its ε∞ was very uneven or far too large, as a level in the gap can make it, and is left out."], "structure_from_the_learned_potential": {"cubic_cell_side_angstrom": 11.139, "positions_angstrom": {"C": [[0.158, 1.594, 7.644], [2.573, 1.294, 3.029], [10.156, 9.973, 1.545], [5.326, 0.538, 3.532], [1.124, 10.512, 6.358], [8.879, 8.99, 10.141], [9.395, 4.437, 4.358], [8.736, 7.496, 3.33], [9.675, 0.363, 5.781], [10.766, 4.36, 1.208], [6.102, 4.571, 4.68], [10.355, 1.702, 2.895]], "N": [[3.02, 5.127, 4.92], [0.252, 3.861, 9.55], [3.878, 0.58, 0.454], [3.858, 7.165, 3.249], [2.185, 8.069, 5.228], [6.443, 1.967, 10.96], [1.746, 10.023, 0.522], [8.297, 10.609, 3.481], [4.681, 7.089, 5.917], [8.641, 6.282, 0.473], [5.24, 0.35, 9.017], [6.227, 7.151, 1.604], [2.356, 3.27, 0.484], [3.796, 9.716, 7.045], [0.97, 3.579, 3.731], [10.717, 9.035, 4.422], [9.763, 6.3, 9.135], [9.567, 6.321, 6.162], [5.913, 8.415, 10.03], [6.163, 0.882, 6.438], [10.073, 8.788, 7.383], [0.317, 10.283, 9.336], [0.508, 1.362, 0.144], [1.478, 8.299, 2.452], [7.326, 10.048, 8.014], [8.695, 3.659, 10.453], [6.166, 8.96, 3.725], [7.685, 7.56, 7.878], [0.565, 4.346, 6.385], [8.032, 1.486, 8.61], [2.472, 0.266, 9.048], [9.616, 3.899, 7.691], [7.649, 2.129, 4.169], [11.1, 7.428, 0.38], [8.889, 0.767, 0.193], [4.05, 8.635, 0.986], [2.285, 6.031, 1.147], [7.805, 4.648, 2.177], [0.413, 6.266, 4.172], [6.878, 9.882, 1.157]], "Si": [[9.339, 7.196, 7.62], [7.299, 8.68, 9.193], [1.057, 0.05, 8.05], [5.539, 7.442, 3.15], [10.547, 3.622, 3.016], [0.678, 3.144, 11.093], [9.579, 7.288, 10.586], [7.227, 8.85, 6.792], [0.19, 3.374, 7.842], [1.317, 4.789, 4.878], [7.66, 3.905, 3.844], [6.152, 6.327, 5.096], [6.722, 0.522, 7.964], [1.29, 11.121, 10.454], [6.297, 1.304, 4.901], [7.755, 6.447, 1.93], [10.553, 9.77, 6.003], [9.955, 4.643, 6.206], [3.863, 10.82, 8.358], [4.423, 4.01, 4.608], [8.88, 4.58, 0.771], [8.989, 0.964, 4.119], [10.31, 0.774, 1.229], [2.605, 9.736, 5.654], [3.526, 10.853, 3.543], [1.0, 1.848, 3.778], [2.966, 7.526, 1.865], [0.328, 1.011, 5.849], [0.908, 7.942, 4.066], [0.514, 8.954, 1.141], [9.867, 9.909, 8.774], [3.324, 10.182, 1.265], [6.656, 10.374, 2.857], [3.107, 1.937, 1.326], [9.489, 9.307, 3.16], [8.531, 10.178, 0.437], [9.712, 4.526, 9.267], [7.45, 8.125, 4.62], [0.586, 5.978, 1.05], [9.47, 0.819, 7.719], [5.785, 8.481, 0.53], [5.0, 8.48, 6.797], [3.419, 4.677, 0.822], [4.362, 2.208, 3.155], [7.997, 1.994, 10.31], [9.777, 6.297, 4.408], [5.255, 0.96, 10.631], [3.363, 6.838, 4.869]]}}, "structure_relaxed_by_dft": {"cubic_cell_side_angstrom": 11.139, "positions_angstrom": {"C": [[0.155, 1.579, 7.626], [2.586, 1.353, 2.991], [10.159, 9.968, 1.549], [5.317, 0.63, 3.501], [1.125, 10.512, 6.339], [8.903, 8.988, 10.142], [9.403, 4.458, 4.338], [8.721, 7.503, 3.346], [9.663, 0.375, 5.781], [10.766, 4.351, 1.183], [6.138, 4.716, 4.572], [10.332, 1.719, 2.909]], "N": [[3.027, 5.072, 4.956], [0.219, 3.843, 9.531], [3.88, 0.536, 0.419], [3.862, 7.08, 3.241], [2.224, 8.074, 5.206], [6.453, 1.94, 10.971], [1.753, 10.011, 0.524], [8.285, 10.636, 3.469], [4.697, 7.059, 5.879], [8.645, 6.305, 0.477], [5.248, 0.353, 9.005], [6.24, 7.149, 1.676], [2.354, 3.273, 0.415], [3.8, 9.734, 7.023], [0.962, 3.61, 3.709], [10.741, 9.056, 4.403], [9.758, 6.293, 9.128], [9.549, 6.307, 6.162], [5.98, 8.38, 10.108], [6.228, 0.827, 6.43], [10.115, 8.763, 7.387], [0.306, 10.311, 9.341], [0.519, 1.355, 0.173], [1.487, 8.27, 2.439], [7.294, 9.986, 8.011], [8.681, 3.658, 10.436], [6.125, 9.027, 3.721], [7.69, 7.529, 7.893], [0.544, 4.314, 6.366], [8.049, 1.424, 8.626], [2.475, 0.283, 9.054], [9.592, 3.875, 7.667], [7.612, 2.191, 4.197], [11.116, 7.415, 0.364], [8.896, 0.762, 0.203], [4.076, 8.626, 1.037], [2.31, 6.0, 1.122], [7.839, 4.653, 2.16], [0.423, 6.279, 4.194], [6.881, 9.898, 1.17]], "Si": [[9.333, 7.192, 7.611], [7.32, 8.646, 9.215], [1.075, 0.044, 8.042], [5.513, 7.488, 3.196], [10.533, 3.637, 2.997], [0.661, 3.139, 11.08], [9.594, 7.285, 10.577], [7.062, 8.762, 6.815], [0.17, 3.354, 7.823], [1.324, 4.793, 4.879], [7.672, 3.945, 3.818], [6.171, 6.403, 5.171], [6.72, 0.461, 7.959], [1.304, 11.125, 10.455], [6.169, 1.465, 4.958], [7.779, 6.462, 1.956], [10.547, 9.759, 5.996], [9.934, 4.628, 6.182], [3.86, 10.855, 8.299], [4.495, 3.946, 4.676], [8.877, 4.595, 0.748], [8.937, 0.996, 4.134], [10.308, 0.769, 1.255], [2.653, 9.744, 5.661], [3.546, 10.918, 3.535], [1.01, 1.881, 3.754], [2.977, 7.488, 1.865], [0.316, 1.016, 5.832], [0.93, 7.947, 4.068], [0.518, 8.94, 1.139], [9.877, 9.878, 8.767], [3.324, 10.171, 1.273], [6.639, 10.445, 2.856], [3.097, 1.929, 1.243], [9.479, 9.317, 3.166], [8.532, 10.173, 0.446], [9.689, 4.52, 9.241], [7.444, 8.274, 4.644], [0.605, 5.959, 1.029], [9.463, 0.807, 7.694], [5.817, 8.473, 0.587], [4.849, 8.209, 7.192], [3.455, 4.654, 0.724], [4.344, 2.299, 3.029], [8.006, 1.974, 10.322], [9.779, 6.318, 4.412], [5.275, 0.919, 10.624], [3.377, 6.788, 4.874]]}}, "run_times": ["melt and quenches on learned NEPs in LAMMPS, and an anneal on PET-MAD-S 1.6, 6 runs (100 atoms): 4,615 to 4,974 s each on 4 vCPUs (AMD EPYC).", "r²SCAN+rVV10 relaxation in VASP, 6 runs (100 atoms): 380 to 2,039 s each on 16 vCPUs (AMD EPYC, Intel Xeon).", "r²SCAN response to a field in VASP, 4 runs (100 atoms): 672 to 1,537 s each on 16 vCPUs (AMD EPYC, Intel Xeon).", "r²SCAN response to a field in VASP (again, by damped steps, as the Born charges had missed their sum rule), 4 runs (100 atoms): 1,068 to 4,742 s each on 16 vCPUs (AMD EPYC, Intel Xeon).", "r²SCAN+rVV10 force constants in VASP, 4 runs (100 atoms): 480 to 621 s each on 16 vCPUs (AMD EPYC, Intel Xeon).", "r²SCAN+rVV10 elastic constants in VASP, 6 runs (100 atoms): 694 to 1,413 s each on 16 vCPUs (AMD EPYC, Intel Xeon).", "HSE06 levels in VASP, 4 runs (100 atoms): 102 to 107 s each on 16 vCPUs (AMD EPYC, Intel Xeon).", "r²SCAN optical spectrum in VASP, 4 runs (100 atoms): 254 to 529 s each on 16 vCPUs (AMD EPYC, Intel Xeon)."]}